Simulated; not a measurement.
{"film": "amorphous SiOₓ with x = 1.5", "guest": "Hf", "method": "Plane-wave PAW DFT in our DFT code, at Γ, in fixed periodic cells with one added atom of the guest. Many starts were proposed by a learned potential, and r²SCAN found every structure here, with a cutoff of 330 eV, coarse grids and a held total spin. Energies are single points at those structures, with a free spin and the program's search for lower electronic states, in r²SCAN, r²SCAN+rVV10 and PBEsol at 570 eV, and in HSE06 and DD-PBE0 at 510 eV. (The cutoffs are smooth, and the program's warnings quote their upper ends, 10% higher.) Another method may prefer another site, spin or path than r²SCAN's. DD-PBE0 is PBE0 with 1/ε∞ of exact exchange, here 0.39. A full shell with a wide gap was tested for a magnetic state only in r²SCAN. There is no spin–orbit coupling, and no thermal or zero-point term. A cell's highest filled and lowest empty Kohn–Sham levels are given where they lie at the guest, shifted for its images, which can put them outside the gap.", "cells": "The film is modelled by 5 periodic cells, with no surface, which were chosen from 12 for a low energy and a wide gap. Each was built from chosen groups, with no dangling bond, by Wooten, Winer and Weaire's bond switching on our own rough springs, at a chosen 2.2 g/cm³, so its chemistry is assumed, and a deposited film has more defects. The learned potential PET-MAD-S 1.6 then relaxed each, with or without a brief anneal, and kept whichever of 60 or more local disturbances lowered it, and r²SCAN+rVV10 relaxed it to zero stress. This record uses 2 of them.", "check_against_measurements": "We found no measured energy of solution or charge level to check these against. Ten ions' bonds in silica, two silicate glasses and As₂Se₃ were a mean of 3.7% from those in X-ray absorption, and mostly too long, which missed our mark of 3%. The measured ions have compensating charges nearby, which these lack, and six are in a glass of another composition.", "known_errors": "Cells scatter by a median 0.14 eV, and in 10 trials another seed's first search moved the stablest energy by a mean of 0.15 eV (each about 6% of a typical one), and at worst by 0.65 eV. In cells four times as large, 9 energies at charge +1 moved by a mean of 0.02 eV (about 1%), 16 at +2 by 0.10 eV (2%), and 10 at higher charges by 0.25 eV (5%), and at worst by 0.53 eV. About a tenth of charged sites have a potential that is centred away from the guest, and can be further off. VASP's r²SCAN, at the same structures, differed from 21 energies of solution by a mean of 0.04 eV (1.5%). A search twice as hard found a site over 0.1 eV lower for 16 of 81 charges, and ended that much higher for 3. Real films have rarer and deeper sites, and other defects, than a few small cells do, and their density may differ.", "film_alone": {"atoms_in_a_cell": {"Si": 44, "O": 66}, "density_g_per_cm3": 2.22, "r²SCAN_permittivity_at_Γ_as_a_median_of_three_cells": {"static": 4.45, "optical": 2.58}, "gap_at_Γ_eV": {"r²SCAN": 3.25, "r²SCAN+rVV10": 3.2, "PBEsol": 2.83, "HSE06": 4.02, "DD-PBE0": 5.84}}, "definitions": "An energy of solution is that of moving one atom from its own crystal (hcp Hf, relaxed in each semilocal method on a dense mesh), or from the vacuum, to the lowest site found in a cell. Any electrons go to or from the middle of that method's gap. A real contact sets another Fermi level, and each eV higher adds the charge × 1 eV, so a negative energy needn't mean that the metal dissolves. A charge is the whole cell's, and needn't be the guest's oxidation state. Its images are corrected by Kumagai and Oba's scheme. Charges from 0 to +3 were tried. A learned potential relaxed over 100 starts in a cell, in its voids and its bonds, and at each charge r²SCAN relaxed the lowest few and some others. The guest replaces no atom, so a slow reaction with the film could end lower. A charge has values only if r²SCAN leaves no loose electron, hole or spin in the film in at least half of the cells, though the film's own bonds may take up or give a pair of electrons. A level under 0 or over the gap lies in a band. Two of the film's atoms count as bonded up to 0.33 Å over their covalent radii's sum, unless both are Si, Ge, B or P and they share two or more N, O or C neighbours. A bond is listed as broken or made only if their distance also changes by over 0.5 Å, and a metal's contacts with metals, Si or Ge aren't listed.", "stablest_charge_at_mid-gap": {"r²SCAN": "0", "r²SCAN+rVV10": "0", "PBEsol": "0", "HSE06": "0", "DD-PBE0": "0"}, "its_mean_energy_of_solution_eV": {"from_its_crystal": {"r²SCAN": 0.9, "r²SCAN+rVV10": 0.79, "PBEsol": 0.95}, "from_the_free_atom": {"r²SCAN": -5.46, "r²SCAN+rVV10": -5.89, "PBEsol": -6.11, "HSE06": -4.95, "DD-PBE0": -4.78}}, "references'_moments_μB": {"the_free_atom": 2.0}, "mean_charge_levels_over_the_valence_edge_eV": {"r²SCAN": {"+3/+2": -1.17, "+2/0": 0.56}, "r²SCAN+rVV10": {"+3/+2": -1.18, "+2/0": 0.56}, "PBEsol": {"+3/+2": -1.28, "+2/0": 0.41}, "HSE06": {"+3/+2": -0.7, "+2/0": 1.04}, "DD-PBE0": {"+3/+2": 0.37, "+2/0": 2.01}}, "methods_agree_on": {"the_stablest_charge": true, "the_sign_from_its_crystal": true, "the_sign_from_the_free_atom": true}, "by_charge": {"0": {"mean_from_its_crystal_eV": {"r²SCAN": 0.9, "r²SCAN+rVV10": 0.79, "PBEsol": 0.95}, "mean_from_the_free_atom_eV": {"r²SCAN": -5.46, "r²SCAN+rVV10": -5.89, "PBEsol": -6.11, "HSE06": -4.95, "DD-PBE0": -4.78}, "r²SCAN_lowest_sites": {"cell 1": {"from_its_crystal_eV": 0.82, "film's_bonds_changed": {"broken": {"Si–O": 4}, "made": {"Si–Si": 2}}, "neighbours_Å": "O 1.90, O 1.93, O 1.99, O 2.05, O 2.30, O 2.59", "cell's_moment_μB": 0, "atoms_within_3.6_Å_of_the_guest_xyz": "O 0.83 -0.14 -1.70; O -1.46 -1.26 -0.06; O 1.01 -1.36 1.04; O -0.71 1.84 -0.58; O 1.25 1.43 1.29; O -1.12 1.00 2.11; Si 0.03 2.18 2.15; Si 1.11 -1.84 2.56; Si -2.92 -1.64 0.48; Si 0.96 0.46 -3.22; Si -0.53 3.41 -0.32"}, "cell 2": {"from_its_crystal_eV": 0.98, "film's_bonds_changed": {"broken": {"Si–Si": 1, "Si–O": 3}, "made": {"Si–O": 1, "Si–Si": 1}}, "neighbours_Å": "O 1.93, O 1.94, O 1.97, Si 2.56, Si 3.15", "cell's_moment_μB": 0, "highest_filled_level": {"over_the_film's_valence_edge_eV": 0.42, "share_on_the_guest": 0.02}, "atoms_within_3.6_Å_of_the_guest_xyz": "O -0.65 -1.81 0.18; O 1.89 -0.24 0.39; O -1.21 1.15 -1.05; Si -0.70 0.87 2.30; Si 0.67 2.74 1.40; Si -1.70 -2.44 1.22; Si 3.50 -0.32 0.43; Si -2.41 1.94 -1.78"}}}, "+1": {"mean_from_its_crystal_eV": {"r²SCAN": 2.06, "r²SCAN+rVV10": 1.96, "PBEsol": 2.17}, "mean_from_the_free_atom_eV": {"r²SCAN": -4.3, "r²SCAN+rVV10": -4.72, "PBEsol": -4.89, "HSE06": -3.86, "DD-PBE0": -3.81}, "r²SCAN_lowest_sites": {"cell 1": {"from_its_crystal_eV": 1.97, "charge_correction_in_that_eV": 0.39, "film's_bonds_changed": {"broken": {"Si–O": 2}}, "neighbours_Å": "O 1.90, O 1.91, O 2.19, O 2.32, Si 2.56, O 3.00", "cell's_moment_μB": 1.0, "guest's_Hirshfeld_moment_μB": 0.08, "highest_filled_level": {"over_the_film's_valence_edge_eV": -0.04, "share_on_the_guest": 0.05}, "lowest_empty_level": {"over_the_film's_valence_edge_eV": 1.38, "share_on_the_guest": 0.1}, "atoms_within_3.6_Å_of_the_guest_xyz": "O 0.90 0.28 1.65; O -0.03 1.23 -1.45; O 0.74 -1.94 -0.69; O -1.62 -1.65 -0.24; Si -2.16 1.03 0.92; O 2.55 1.48 -0.57; Si -0.63 -2.87 -0.78; Si -3.10 -0.73 -0.18; Si 2.38 -1.85 -1.11; Si 0.49 0.42 3.20; Si 2.91 0.38 -1.75; Si -0.75 2.41 -2.34"}, "cell 2": {"from_its_crystal_eV": 2.16, "charge_correction_in_that_eV": 0.37, "film's_bonds_changed": {"broken": {"Si–Si": 1, "Si–O": 3}, "made": {"Si–O": 1, "Si–Si": 1}}, "neighbours_Å": "O 1.92, O 1.94, O 1.96, Si 2.61", "cell's_moment_μB": 1.0, "guest's_Hirshfeld_moment_μB": 0.02, "lowest_empty_level": {"over_the_film's_valence_edge_eV": 0.55, "share_on_the_guest": 0.03}, "atoms_within_3.6_Å_of_the_guest_xyz": "O -0.64 -1.79 0.27; O 1.89 -0.04 0.43; O -1.17 1.23 -0.98; Si -0.71 0.88 2.36; Si -1.72 -2.41 1.31; Si 0.60 2.75 1.78; Si 3.50 -0.22 0.50; Si -2.38 2.03 -1.70"}}}, "+2": {"mean_from_its_crystal_eV": {"r²SCAN": 3.03, "r²SCAN+rVV10": 2.87, "PBEsol": 2.96}, "mean_from_the_free_atom_eV": {"r²SCAN": -3.34, "r²SCAN+rVV10": -3.82, "PBEsol": -4.1, "HSE06": -3.01, "DD-PBE0": -2.96}, "r²SCAN_lowest_sites": {"cell 1": {"from_its_crystal_eV": 2.66, "charge_correction_in_that_eV": 1.46, "film's_bonds_changed": {"broken": {"Si–O": 2}, "made": {"Si–Si": 1}}, "neighbours_Å": "O 1.86, O 1.89, O 2.29, O 2.34, O 2.35, O 2.46", "cell's_moment_μB": 0, "lowest_empty_level": {"over_the_film's_valence_edge_eV": 1.34, "share_on_the_guest": 0.52}, "atoms_within_3.6_Å_of_the_guest_xyz": "O -1.58 -0.99 -0.02; O 0.84 -1.20 1.20; O 0.34 -0.11 -2.26; O -0.36 2.04 -1.09; O 1.22 1.56 1.26; O -1.18 1.09 1.86; Si 0.41 1.58 -2.54; Si -0.05 2.28 2.08; Si 0.93 -1.64 2.79; Si -3.07 -1.42 0.52"}, "cell 2": {"charge_correction_in_that_eV": 1.48, "film's_bonds_changed": {"broken": {"Si–O": 2}}, "neighbours_Å": "O 1.89, O 1.89, O 2.13, O 2.25, O 2.27, O 2.51", "cell's_moment_μB": 0, "lowest_empty_level": {"over_the_film's_valence_edge_eV": 1.03, "share_on_the_guest": 0.09}, "atoms_within_3.6_Å_of_the_guest_xyz": "O -1.23 1.43 -0.17; O 1.29 0.20 -1.37; O 1.17 0.92 1.53; O -1.32 -1.45 1.09; O -1.09 -1.46 -1.34; O 1.58 -1.53 1.20; Si 1.44 -0.46 2.52; Si -2.13 -2.21 -0.20; O -0.01 -0.79 3.16; Si 1.62 -0.05 -2.95; O 1.45 3.16 0.18; Si -1.18 -1.84 2.74; Si -2.48 2.50 -0.30; Si -1.15 -1.38 -3.06; Si 2.15 2.44 1.46"}}}, "+3": {"mean_from_its_crystal_eV": {"r²SCAN": 5.82, "r²SCAN+rVV10": 5.65, "PBEsol": 5.66}, "mean_from_the_free_atom_eV": {"r²SCAN": -0.55, "r²SCAN+rVV10": -1.04, "PBEsol": -1.4, "HSE06": -0.3, "DD-PBE0": -0.41}, "r²SCAN_lowest_sites": {"cell 1": {"from_its_crystal_eV": 5.4, "charge_correction_in_that_eV": 3.18, "film's_bonds_changed": "none", "neighbours_Å": "O 2.09, O 2.11, O 2.17, O 2.22, O 2.32", "cell's_moment_μB": 1.0, "guest's_Hirshfeld_moment_μB": 0.53, "highest_filled_level": {"over_the_film's_valence_edge_eV": -1.74, "share_on_the_guest": 0.43}, "lowest_empty_level": {"over_the_film's_valence_edge_eV": -0.68, "share_on_the_guest": 0.4}, "atoms_within_3.6_Å_of_the_guest_xyz": "O -0.51 1.58 1.26; O 1.56 -1.37 -0.37; O -1.76 -0.74 -1.02; O 1.47 1.42 -0.86; O -0.81 -1.51 1.56; Si 1.29 -1.37 -2.14; Si 0.48 1.20 2.71; Si 0.36 -1.12 2.76; Si -1.09 -1.50 -2.46; Si 2.20 0.79 -2.32; O 1.73 -1.82 2.19; Si 2.74 -1.69 0.91; Si -1.49 2.94 0.72; O -0.86 3.24 -0.77; Si 2.36 2.71 0.05"}, "cell 2": {"from_its_crystal_eV": 6.23, "charge_correction_in_that_eV": 3.17, "film's_bonds_changed": "none", "neighbours_Å": "O 2.13, O 2.15, O 2.17, O 2.26, O 2.29, O 2.32", "cell's_moment_μB": 1.0, "guest's_Hirshfeld_moment_μB": 0.63, "highest_filled_level": {"over_the_film's_valence_edge_eV": -1.63, "share_on_the_guest": 0.53}, "atoms_within_3.6_Å_of_the_guest_xyz": "O -0.71 0.68 -1.89; O 0.80 1.89 0.66; O -1.54 0.42 1.47; O -0.97 -1.84 0.90; O 1.35 -0.49 -1.78; O 2.28 0.02 0.43; Si 2.60 -1.03 -0.83; Si -2.35 1.75 0.65; Si -2.20 -1.06 1.79; Si 2.41 1.57 1.06; Si 0.64 0.53 -2.95; Si -2.37 1.20 -1.69; Si -0.45 3.11 0.68; O 2.37 -2.49 -0.27"}}}}, "doubts": ["Some of these results are doubtful; see the notes after them."], "notes_on_the_results": {"doubts": ["No lower charge than the stablest was tried."]}, "run_times": ["the guest's starting places, by geometry alone, 2 runs: 8 to 9 s each on 4 vCPUs (AMD EPYC, AMD EPYC 9755).", "relaxations with a learned potential, and not DFT, 16 runs (111 atoms): 6 to 38 s each on one shared H100.", "relaxations at each charge, in r²SCAN at the searches' cutoff, in our DFT code (111 atoms): 156 s on one H200.", "single points in r²SCAN, then r²SCAN+rVV10, then PBEsol, with the search for lower states, in our DFT code, 10 runs (110 to 111 atoms): 56 to 443 s each on 8 vCPUs (AMD EPYC, AMD EPYC 9755).", "single points in HSE06, then DD-PBE0, with the search for lower states, in our DFT code, 2 runs (110 atoms): 13 to 14 s each on one H200.", "relaxations at each charge, in r²SCAN at the searches' cutoff, in our DFT code, 2 runs (111 atoms): 860 to 1,008 s each on 4 vCPUs (AMD EPYC 9755).", "single points in HSE06, then DD-PBE0, with the search for lower states, in our DFT code, 8 runs (111 atoms): 26 to 54 s each on one H100.", "relaxations of the film with the guest taken out, in r²SCAN at the searches' cutoff, in our DFT code, 2 runs (110 atoms): 517 to 578 s each on 4 vCPUs (AMD EPYC 9755).", "relaxations at each charge, in r²SCAN at the searches' cutoff, in our DFT code (111 atoms): 185 s on one H100.", "single points in r²SCAN, with the search for lower states, in our DFT code (110 atoms): 90 s on 8 vCPUs (AMD EPYC 9755).", "the free atom in r²SCAN, in our DFT code (1 atoms): 132 s on 8 vCPUs (AMD EPYC).", "the free atom in r²SCAN+rVV10, in our DFT code (1 atoms): 177 s on 8 vCPUs (AMD EPYC).", "the free atom in PBEsol, in our DFT code (1 atoms): 54 s on 8 vCPUs (AMD EPYC).", "the free atom in HSE06, in our DFT code (1 atoms): 108 s on 8 vCPUs (AMD EPYC).", "the free atom in DD-PBE0, in our DFT code (1 atoms): 253 s on 8 vCPUs (AMD EPYC).", "the guest's own crystal, relaxed in r²SCAN, in our DFT code (2 atoms): 23 s on 8 vCPUs (AMD EPYC).", "the guest's own crystal, relaxed in r²SCAN+rVV10, in our DFT code (2 atoms): 26 s on 8 vCPUs (AMD EPYC).", "the guest's own crystal, relaxed in PBEsol, in our DFT code (2 atoms): 13 s on 8 vCPUs (AMD EPYC)."]}